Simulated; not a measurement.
{"formula": "Ca2Pd5Au2In", "space_group": "P4/mbm", "property": "electric field gradients and quadrupole couplings", "method": {"name": "r²SCAN", "program": "our DFT code", "known_error": "These runs use's own PAW data, which differ from the ground state's."}, "notes": ["The gradients are for atoms at rest. Vzz is the tensor's principal value of largest size. A coupling is the size of eQVzz/h, for the isotope's tabulated quadrupole moment Q (Stone, IAEA, INDC(NDS)-0833, 2021). A site's number counts its element's sites in the structure's order.", "Spin–orbit coupling is left out, which can move the gradients at and beside Au and In. In our tests it moved some heavy elements' by next to nothing, and Bi's in Bi₂Se₃ by over half."], "caution": "Some of these results are doubtful; see the notes after them.", "values": {"sites": {"Ca": {"Vzz_1e21_V_per_m2": -2.23, "asymmetry": 0.13, "isotope": "43Ca", "quadrupole_coupling_size_MHz": 2.2, "highest_NQR_line_MHz": 0.471}, "Pd1": {"Vzz_1e21_V_per_m2": -9.45, "asymmetry": 0.68, "isotope": "105Pd", "quadrupole_coupling_size_MHz": 151, "highest_NQR_line_MHz": 42.0}, "Pd2": {"Vzz_1e21_V_per_m2": -5.93, "asymmetry": 0.06, "isotope": "105Pd", "quadrupole_coupling_size_MHz": 94.6, "highest_NQR_line_MHz": 28.4}, "Au": {"Vzz_1e21_V_per_m2": -30.8, "asymmetry": 0.46, "Vzz_axis": "along c", "isotope": "197Au", "quadrupole_coupling_size_MHz": 408, "highest_NQR_line_MHz": 211}, "In": {"Vzz_1e21_V_per_m2": -11.3, "asymmetry": 0.0, "isotope": "115In", "quadrupole_coupling_size_MHz": 211, "highest_NQR_line_MHz": 35.1}}}, "structure": {"cell": {"a": 9.682, "c": 4.048}, "sites": [["Ca", "4g", 0.169, 0.669, 0], ["Pd", "2c", 0, 0.5, 0.5], ["Pd", "8j", 0.0621, 0.1965, 0.5], ["Au", "4g", 0.3708, 0.8708, 0], ["In", "2a", 0, 0, 0]], "relaxed_in": "r²SCAN", "starting_structure": "a calculated one from the Alexandria database"}, "ground_state": {"method": "r²SCAN", "program": "our DFT code", "energy_above_hull_meV_per_atom": 45, "magnetic_order": "none"}, "notes_on_the_results": {"notes": ["By Löwdin's projections in our DFT code, Au's d orbitals hold 9.67 electrons, and dxy + dx²−y² − (dxz + dyz)/2 − dz² is +0.01, with z along the axis of Vzz. These counts move charge from anions to cations, so they compare only between sites with like neighbours, and to about 0.03 electron. A positive imbalance makes Vzz more positive, but uneven p orbitals, which aren't counted, often outweigh it.", "The gradient at Pd1 and Pd2 is what is left of large parts that cancel. In our repeats of gradients over 0.3 × 10²¹ V/m² that passed our other checks, our DFT code's and VASP's sizes differed by over a quarter at 3 of 36 sites of Pd.", "The gradient at Au is less sure than the known error says. Those of linear gold(I) were 11 to 38% too small, and those of square-planar gold(III) up to 1.9 mm/s off, most of all where the measured one is near zero.", "At Ca, Pd1, Pd2 and In, a coarser mesh of k-points may change the gradient by up to a quarter, or by 0.04 × 10²¹ V/m² where it is small."]}, "run_times": {"this_property": ["Our DFT code, r²SCAN single point with electric field gradients (20 atoms, 500 k-points): 2.5 min on 4 vCPUs (Intel Xeon).", "Our DFT code, r²SCAN single point with electric field gradients on a coarser k-mesh as a check (20 atoms, 252 k-points): 90 s on 4 vCPUs (Intel Xeon).", "Our DFT code, r²SCAN single point (20 atoms, 252 k-points): 37 s on 16 vCPUs (Intel Xeon).", "Together these used 26 vCPU-minutes."]}}